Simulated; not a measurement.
{"formula": "V4FePt5", "space_group": "P4/mmm", "property": "magnetic moments under pressure", "method": {"name": "r²SCAN, from cells of slightly less and more volume with the shape and atoms relaxed, at 0 K", "program": "dft", "known_error": "In our tests of r²SCAN on three strongly magnetic metals, the net moment's fall with pressure was within 12% of the measured one in two of them, but three times too small in YFe₂, and in 29 crystals whose d ln m/d ln V was 1 or more, another meta-GGA found no magnetic order in half, and typically differed by a factor of two in the rest."}, "notes": ["The values leave out spin–orbit coupling.", "The remaining notes are on the crystal's structure and ground state.", "r²SCAN puts the magnetic metals Cr, Fe and Co too low in energy beside many of their compounds, so one that has been made can seem unstable, most of all where that element is among its competing phases.", "r²SCAN can give a metal moments that are too large, or that the real one lacks, and can choose the wrong order."], "values": {"log_moment_slope_with_log_volume": 0.68, "hydrostatic_bulk_modulus_GPa": 252}, "structure": {"cell": {"a": 2.695, "c": 19.246}, "sites": [["V", "2g", 0, 0, 0.198], ["V", "2g", 0, 0, 0.3993], ["Fe", "1a", 0, 0, 0], ["Pt", "1d", 0.5, 0.5, 0.5], ["Pt", "2h", 0.5, 0.5, 0.1005], ["Pt", "2h", 0.5, 0.5, 0.2988]], "relaxed_in": "r²SCAN", "starting_structure": "a calculated one from the Alexandria database"}, "ground_state": {"method": "r²SCAN", "program": "dft", "energy_above_hull_meV_per_atom": 61, "magnetic_order": "antiferromagnetic"}, "notes_on_the_results": {"notes": ["With 2% less and more volume (steps of 0.02 in ln V), and the shape and atoms relaxed, in the same magnetic order, the pressure changes by +5.27 and −4.79 GPa, which is a bulk modulus of 252 GPa. Each 1% of volume changes a by 0.32% and c by 0.37%.", "The integral of the spin density's size, which is 0.41 μB per atom, changes by −1.36% when squeezed and by +1.35% when stretched, so d ln m/d ln V is 0.68."]}, "run_times": {"this_property": ["r²SCAN relaxation in a fixed cell, 5 runs (20 atoms, 324 k-points, spin-polarised): from 42 s (1 step) to 71 s (3 steps) on 16 vCPUs (Intel Xeon), summing to 5.2 min."]}}